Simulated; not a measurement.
{"formula": "EuCuScSe2S", "space_group": "Cmcm", "property": "refractive index and optical absorption", "method": {"name": "r²SCAN by independent particles, moved to HSE06's gap, without excitons, local fields, phonons or spin–orbit coupling", "program": "dft", "known_error": "We have no test on magnets, and in our tests on 54 other crystals with direct gaps over 1.2 eV, it missed the refractive index measured below the gap by 3% on average."}, "notes": ["The onsets share the error of HSE06's gap. In our tests on three rock-salt chalcogenides of divalent europium, HSE06's gap was 1 to 1.5 eV narrower than the measured one, and we have no test on its other compounds.", "Coordinates of k are in the reciprocal axes of the conventional cell.", "The remaining notes are on the crystal's structure and ground state.", "r²SCAN can make the volume of a compound of divalent Eu 5% too small.", "r²SCAN puts europium's filled 4f states too high, so the real gap may be much wider than r²SCAN's.", "r²SCAN can choose the wrong magnetic order, or give one to a crystal that really has none."], "caution": "Some of these results are doubtful; see the notes after them.", "values": {"refractive_index_at_long_wavelengths": 2.93, "electronic_permittivity": 8.57, "refractive_index_at_589_nm": 2.89, "refractive_index_at_589_nm_by_polarisation": {"along a": 2.75, "along b": 2.94, "along c": 3.01}, "birefringence_at_long_wavelengths": 0.186, "birefringence_at_589_nm": 0.255, "abbe_number": null, "onset_of_direct_absorption_at_1_per_μm_eV": 1.35, "onset_above_band_gap_eV": 0.18, "onset_of_direct_absorption_at_10_per_μm_eV": 1.44, "direct_absorption_at_589_nm_per_μm": 10, "efficiency_of_an_ideal_solar_cell_0.5_μm_thick_by_direct_absorption_percent": 27.6}, "structure": {"cell": {"a": 3.912, "b": 13.081, "c": 9.868}, "sites": [["Eu", "4c", 0, 0.2599, 0.25], ["Cu", "4c", 0, 0.5238, 0.25], ["Sc", "4a", 0, 0, 0], ["Se", "8f", 0, 0.3609, 0.558], ["S", "4c", 0, 0.9286, 0.25]], "relaxed_in": "r²SCAN", "starting_structure": "a calculated one from the Open Quantum Materials Database"}, "ground_state": {"method": "r²SCAN", "program": "dft", "energy_above_hull_meV_per_atom": 0, "magnetic_order": "ferromagnetic", "kind_of_order_is_decided_in_this_method": false}, "notes_on_the_results": {"notes": ["Every transition is moved up by 1.18 eV, which makes the least direct gap 1.35 eV, as in HSE06. The band gap in HSE06 is 1.17 eV, and without phonons nothing is absorbed between the two.", "The transition across r²SCAN's least direct gap, at the zone-boundary point k = (0, 1, 0), is weak: its Kane energy 2|p|²/m is 0.07 eV, as a mean over polarisations (0.09 along a, 0.12 along b and 0.01 along c). That is summed over the 6 transitions within about 0.03 eV of the lowest. The first transition at that point whose mean Kane energy is 1 eV or more lies 2.39 eV higher. But absorption is strong just above that gap, so the transition across the least direct gap doesn't describe the edge.", "The polarisations' onsets lie close together: their spread, from where one reaches 1 per μm to where all do, is 0.05 eV.", "Up to 8 eV, the mean ε₂, smoothed by 0.1 eV, has peaks of 4.6 at 1.6 eV, 10 at 4.1 eV and 8.2 at 6.1 eV.", "Light of 589 nm lies above the direct gap, so the index there is the real part of a complex one, which we haven't tested and which can change fast with the wavelength. The mean index doesn't rise from 656 nm to 486, where it is 2.81 and 2.71, so it has no Abbe number.", "Sunlight (AM1.5G) offers 41.4 mA/cm² above the band gap of 1.17 eV, of which a film 500 nm thick on a mirror, with no reflection at its front, absorbs 34.4 by direct transitions. With only the radiative loss of a perfect absorber with that gap, a film's efficiency would be 27.6%. That is as uncertain as the absorption near the edge.", "The shift exceeds the gap that it corrects, so the strength of the absorption near the edge is uncertain. Where that absorption is strong, the index is uncertain too, even at long wavelengths. In a magnet one shift for all transitions is crude, and those within an ion's own shell, which colour many such crystals, are missing. r²SCAN misplaces the f levels of Eu, so the transitions from or to them are unreliable.", "The remaining notes are on the crystal's structure and ground state.", "The magnetic order is undecided, since the lowest states are too close to rank with confidence."]}, "run_times": {"this_property": ["HSE06 single point with band energies (12 atoms, 48 k-points, bands at 3 k-points, spin-polarised): 90 s on 16 vCPUs (Intel Xeon).", "r²SCAN single point with independent-particle optics (12 atoms, 432 k-points, 216-point k-mesh for the optics, 175 bands, k·p interpolation between the k-points, spin-polarised): 93 s on 16 vCPUs (Intel Xeon).", "r²SCAN single point with independent-particle optics (12 atoms, 432 k-points, 1 k-point for the optics, 50 empty bands, spin-polarised): 1.8 min on 16 vCPUs (Intel Xeon).", "Together these used 77 vCPU-minutes."]}}